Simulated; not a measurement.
{"formula": "Sr3Ir3Ga8", "space_group": "Immm", "property": "plasma frequency and Fermi velocity", "method": {"name": "r²SCAN", "program": "The DFT code and BoltzTraP2 26.3.1", "known_error": "In our tests on 28 metals, its plasma frequencies missed the measured ones by 13% in the median and were mostly too high, most of all in the magnets Fe and FeSn, at 1.7 and 2.6 times the measured."}, "notes": ["BoltzTraP2 interpolated the bands from 2392 irreducible k-points. The sums over the Fermi surface are at 300 K, without spin–orbit coupling. The plasma frequency is Drude's, unscreened. All electrons are taken to have one mean free path λ, which isn't calculated. Correlations that make electrons heavier are left out."], "structure": {"cell": {"a": 4.308, "b": 10.095, "c": 12.723}, "sites": [["Sr", "2a", 0, 0, 0], ["Sr", "4i", 0, 0, 0.3184], ["Ir", "2d", 0.5, 0, 0.5], ["Ir", "4h", 0, 0.2216, 0.5], ["Ga", "8l", 0, 0.2919, 0.1153], ["Ga", "8l", 0, 0.3507, 0.3307]], "relaxed_in": "r²SCAN", "starting_structure": "a calculated one from the Alexandria database"}, "values": {"plasma_frequency_eV": 3.34, "rms_fermi_velocity_1e5_m_per_s": 4.35, "resistivity_times_mean_free_path_1e-16_ohm_m2": 20.8, "lowest_plasma_frequency_eV": 3.02, "highest_plasma_frequency_eV": 3.65, "resistivity_times_mean_free_path_along_best_axis_1e-16_ohm_m2": 17.0, "resistivity_times_mean_free_path_along_worst_axis_1e-16_ohm_m2": 26.6}, "ground_state": {"method": "r²SCAN", "program": "dft", "energy_above_hull_meV_per_atom": 118, "magnetic_order": "none"}, "notes_on_the_results": {"notes": ["The plasma frequency is 3.65 eV along a, 3.31 along b and 3.02 along c, with a root mean square of 3.34. On their own k-mesh, these sums have 0.44 states per eV and atom at the Fermi level.", "The resistivity times λ is 17.0 × 10⁻¹⁶ Ω m² along a, 20.7 along b and 26.6 along c, with a harmonic mean of 20.8."]}, "run_times": {"this_property": ["r²SCAN single point with band energies, 10 runs (14 atoms, 160 k-points): from 16 s (bands at 135 k-points) to 87 s (bands at 1,196 k-points) on 16 vCPUs, summing to 8.2 min.", "BoltzTraP2, band interpolation and Boltzmann transport, 5 runs (14 atoms): from 2 s (7 bands, 54 irreducible k-points) to 33 s (8 bands, 2,392 irreducible k-points) on 4 vCPUs (AMD EPYC), summing to 48 s.", "Together these used 2.2 vCPU-hours."]}}